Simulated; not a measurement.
{"formula": "AlP", "space_group": "F-43m", "property": "the optical frequencies, with the atoms that move in each", "method": {"name": "lattice dynamics at Γ, starting from the crystal as relaxed in r²SCAN+D3", "program": "our DFT code", "run_in": "r²SCAN+D3", "as_run": ["Our DFT code calculated the vibrations at Γ by perturbation theory in r²SCAN+D3, for the relaxed crystal."], "in_general": "The harmonic frequencies at the zone centre of the primitive cell are calculated in the ground state's own method and magnetic order, for a metal or an insulator. They leave out the longitudinal shift, anharmonicity and the rest of the zone, so they can't show that a crystal is stable. Against 15 or more crystals' measurements, r²SCAN's and HSE06's highest frequency was typically 2 or 3% off, more if soft. Our DFT code gives the force constants, or VASP the forces on displaced atoms, from which our own scripts take them. The scripts impose the crystal's symmetry and the acoustic sum rule, and find the modes."}, "notes": ["Our DFT code calculated the vibrations at Γ by perturbation theory in r²SCAN+D3, for the relaxed crystal."], "values": {"lowest_optical_vibration_at_Γ_in_cm⁻¹": 446, "highest_vibration_at_Γ_without_the_longitudinal_shift_in_cm⁻¹": 446}, "structure": {"cell": {"a": 5.457}, "sites": [["Al", "4a", 0, 0, 0], ["P", "4c", 0.25, 0.25, 0.25]], "relaxed_in": "r²SCAN+D3", "starting_structure": "a measured one from the Crystallography Open Database"}, "notes_on_the_results": {"notes": ["Optical vibrations at Γ in cm⁻¹: 446 (×3). Its kinetic energy is 53% Al and 47% P. In a polar crystal these are the transverse frequencies.", "Each element's frequency in cm⁻¹, if one of its atoms moved in every primitive cell, all in step, with the other atoms held, as a root mean square over sites and directions: Al 326 and P 304. That leaves out the forces between an atom and its own copies, the nearest 3.9 Å away, so an atom that moved alone could be far faster. The root mean square of all the frequencies at Γ, with the three acoustic ones as zero, is 315 cm⁻¹."]}, "run_times": {"this_calculation": ["Our DFT code, r²SCAN+D3 DFPT Γ-point phonons with their ground state (2 atoms, 6×6×6 k-mesh): 4 s on 4 vCPUs (Intel Xeon)."]}}